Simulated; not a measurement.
{"formula": "BiNi2BP2O10", "space_group": "P2_1/m", "property": "band gap and magnetic moments under pressure", "method": {"name": "r²SCAN+U (U = 2.4 eV on Ni), from cells of slightly less and more volume with the shape and atoms relaxed, at 0 K", "program": "dft", "known_error": "In our tests of r²SCAN on nine mostly stiff crystals without moments, the gap's dE/d ln V was on average 1.0 eV from the measured one and its dE/dP 7 meV per GPa, though a soft crystal's error per GPa can be many times that, and those tests say nothing of a magnet's slopes."}, "notes": ["The slopes leave out spin–orbit coupling, which can change them.", "The remaining notes are on the crystal's structure and ground state.", "In our tests on oxides of divalent Mn or Ni, the gap in r²SCAN with a U was mostly too narrow, by up to 1.8 eV.", "r²SCAN+U can choose the wrong magnetic order, or give one to a crystal that really has none."], "structure": {"cell": {"a": 5.052, "b": 11.262, "c": 6.335, "beta": 107.1}, "sites": [["Bi", "2e", 0.2489, 0.25, 0.0566], ["Ni", "4f", 0.1509, 0.6058, 0.6648], ["B", "2e", 0.4377, 0.25, 0.512], ["P", "4f", 0.2937, 0.5645, 0.2144], ["O", "2e", 0.1513, 0.25, 0.3639], ["O", "2e", 0.6258, 0.25, 0.3743], ["O", "4f", 0.0833, 0.5492, 0.3451], ["O", "4f", 0.1463, 0.6253, 0.9922], ["O", "4f", 0.4303, 0.0518, 0.1815], ["O", "4f", 0.4658, 0.1446, 0.6542]], "relaxed_in": "r²SCAN+U (U = 2.4 eV on Ni)", "starting_structure": "a measured one from the Crystallography Open Database"}, "values": {"gap_slope_with_pressure_meV_per_GPa": 12.1, "gap_slope_with_log_volume_eV": -1.46, "least_direct_gap_slope_with_log_volume_eV": -1.58, "log_moment_slope_with_log_volume": 0.0, "hydrostatic_bulk_modulus_GPa": 121}, "ground_state": {"method": "r²SCAN+U", "program": "dft", "energy_above_hull_meV_per_atom": 0, "band_gap_eV": 4.09, "band_gap_with_spin_orbit_eV": 4.01, "magnetic_order": "antiferromagnetic"}, "notes_on_the_results": {"notes": ["With 2% less and more volume (steps of 0.02 in ln V), and the shape and atoms relaxed, in the same magnetic order, the pressure changes by +2.55 and −2.28 GPa, which is a bulk modulus of 121 GPa. Each 1% of volume changes a by 0.38%, b by 0.30% and c by 0.35%, and the angles too.", "The r²SCAN+U gap changes by +25 meV when squeezed and by −33 meV when stretched, so dE/d ln V is −1.46 eV and dE/dP is 12.1 meV per GPa.", "The least direct gap changes by +28 meV when squeezed and by −35 meV when stretched, so its dE/d ln V is −1.58 eV and its dE/dP is 13.1 meV per GPa.", "The integral of the spin density's size, which is 0.25 μB per atom, changes by +0.01% when squeezed and by −0.01% when stretched, so d ln m/d ln V is 0.00."]}, "run_times": {"this_property": ["r²SCAN+U relaxation in a fixed cell, 7 runs (32 atoms, 126 k-points, spin-polarised): from 2.1 min (4 steps) to 3.6 min (6 steps) on 16 vCPUs (AMD EPYC), summing to 20 min.", "r²SCAN+U single point with band energies, 3 runs (32 atoms, 126 k-points, bands at 52 k-points, spin-polarised): 69 to 93 s each on 16 vCPUs (AMD EPYC), summing to 4.0 min.", "Together these used 6.5 vCPU-hours."]}}